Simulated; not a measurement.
{"formula": "ZnAl2Te4", "space_group": "I-4", "property": "spin–orbit splittings at the band edges", "method": {"name": "r²SCAN with spin–orbit coupling", "program": "dft", "known_error": "In our tests on 11 semiconductors with no atom heavier than tellurium, r²SCAN's split-off energies were typically 5% under the measured ones (in Carrier and Wei, arXiv:cond-mat/0403409), while its gaps are usually too narrow, and its spin splittings have had only one test against measurement (Sakano et al., arXiv:1205.3005)."}, "notes": ["The bands, and so the gap, were made self-consistent with spin–orbit coupling, with no atom moved.", "Coordinates of k are in the reciprocal axes of the conventional cell.", "The remaining notes are on the crystal's structure and ground state.", "The gap in r²SCAN+rVV10 is typically 20 to 30% too narrow, by our tests.", "With spin–orbit coupling a gap in r²SCAN+rVV10 is usually too narrow, so it needn't be nearer the real one than the gap without."], "values": {"r²SCAN_gap_without_the_coupling_eV": 2.08, "r²SCAN_gap_with_the_coupling_eV": 1.81, "valence_top_at": "Γ", "conduction_bottom_at": "near k = (0.01, 0, 1)", "valence_split_off_energy_eV": 0.81, "valence_spin_splitting_meV": 0, "valence_spin_splitting_coefficient_α_eV_Å": "under 0.05", "conduction_spin_splitting_meV": 4, "conduction_spin_splitting_coefficient_α_eV_Å": 0.19}, "structure": {"cell": {"a": 5.999, "c": 11.831}, "sites": [["Zn", "2a", 0, 0, 0], ["Al", "2b", 0, 0, 0.5], ["Al", "2c", 0, 0.5, 0.25], ["Te", "8g", 0.2349, 0.2618, 0.6327]], "relaxed_in": "r²SCAN+rVV10", "starting_structure": "a calculated one from the Materials Project"}, "ground_state": {"method": "r²SCAN+rVV10", "program": "dft", "energy_above_hull_meV_per_atom": 0, "magnetic_order": "none"}, "notes_on_the_results": {"notes": ["Without the coupling, the valence edge at Γ has three levels within 58 meV. With it, the second pair of levels there lies 43 meV lower than the first, and the third 835 meV lower. That fits one threefold level which the crystal field has split, with a split-off energy of 813 meV, though the levels' orbitals weren't examined.", "Without the coupling, the conduction edge isn't a threefold level that lies clear of the other bands, so it gets no split-off energy.", "Spins at the valence edge: the band's two branches lie within 1 meV of each other. Near Γ they have no splitting that is linear in k, or one with a coefficient under 0.05 eV Å.", "Spins at the conduction edge: the band's two branches lie 4.0 meV apart. The edge lies 0.011 Å⁻¹ from the zone-boundary point k = (0, 0, 1), where time reversal makes them meet, and under 1 meV lower than the band there. Near that point they part by 2αk, with a linear coefficient α of 0.19 eV Å across [0 0 1] and next to nothing along it. The spins turn the opposite way to k as k goes round the point, in Dresselhaus's pattern. Their component along any one axis makes up at most 50% of their squared length, with each direction of k weighted by its splitting squared."]}, "run_times": {"this_property": ["r²SCAN single point, 2 runs (7 atoms): 5 s (4×4×4 k-mesh) and 9 s (200 k-points) on 4 vCPUs (AMD EPYC).", "r²SCAN single point with band energies, 2 runs (7 atoms, 4×4×4 k-mesh): 12 s (bands at 41 k-points) and 15 s (bands at 62 k-points) on 4 vCPUs (AMD EPYC).", "r²SCAN+SOC single point with band energies (7 atoms, 4×4×4 k-mesh, with a search for the band edges): 67 s on 16 vCPUs (AMD EPYC).", "Together these used 21 vCPU-minutes."]}}